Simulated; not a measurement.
{"film": "amorphous In–Ga–Zn oxide (In:Ga:Zn = 2:3:1)", "defect": "one added H", "method": "Plane-wave PAW DFT in VASP 6.6.1, with the potentials In_d, Ga_d_GW, Zn, O and H, at 450 eV, in a periodic amorphous cell of about 72 metal atoms, made self-consistent at the one k-point (¼, ¼, ¼). Each run begins with a rough one in PBEsol, which in a charged cell gives a BRMIX warning, as it starts from neutral atoms. Every run is a single point at a structure that r²SCAN relaxed in our DFT code, in a cell that a learned potential had quenched. A defect's structure is a minimum from a search about one site. It needn't be the lowest there, nor its charge the stable one. The cell has one defect for about 100 O, and a uniform background cancels any charge. Its O are matched to the perfect film's by the least movement, which also names any vacant site, and a distance from the defect is from the nearest of that site and its H. r²SCAN and LAK are meta-GGAs, and HSE06 is a screened hybrid. A quadrupole coupling, as NMR sees it, is C_Q = eQV_zz/h, where V_zz is the largest principal value in size of the electric field gradient at the nucleus, with the atoms at rest and no spin. η is that tensor's asymmetry, from 0 to 1, and near 1 the sign of C_Q means little. Q is 2.85783 for ²H, −25.58 for ¹⁷O, 772 for ¹¹⁵In, 107 for ⁷¹Ga and 122 for ⁶⁷Zn, in mb (Pyykkö, Mol. Phys. 116, 1328, 2018), the last good to 8%. The cores are frozen, so their polarisation is left out. The atoms described are any H, any hydroxyl's O, the nearest metal to any H on metal and, where electrons are trapped, the nearby metal or pair of metals whose spheres gain most s electrons in r²SCAN. Beside an H, those must also match the metals that hold the electrons in our DFT code. If that leaves no O or no metal, the most changed one is added, which is that within 4 Å whose 1s level the defect moves most, up or down. In, Ga and Zn count as bonded to O within 2.65, 2.35 and 2.5 Å, and to H within 2.45, 2.2 and 2.25, and H to O within 1.3.", "film's_making": "The film is modelled by 8 cubic, periodic and stoichiometric cells of 174 atoms, with no surface and no hydrogen of their own. A learned potential cooled each from a melt, at 10 K/ps from 1,900 to 700 K, at no pressure. r²SCAN relaxed the cells to zero pressure, though a cube keeps a shear stress of about 1 GPa, and aged them: it put a vacancy (neutral, and +2) or a proton at each O, or a hydride beside each metal atom, relaxed, undid that and relaxed again, and kept any form that was over 0.04 eV lower with no O–O or metal–metal bond. A wider search can still find lower ones. A sputtered or ALD film isn't made so, and its structure may differ.", "known_errors": "Against PySCF's r²SCAN with all electrons in 11 small molecules, the gradients at In, Ga and Zn were on average 10 to 12% too small with the usual potentials, and 2 to 4% with semicore ones, which free the next s and p shells. With either they were about 4% too small at O, and 3% too large at H. In four cells of amorphous InGaZnO₄, semicore potentials raised In's by 10%, Ga's by 9% and Zn's by 4%. No value here is corrected for that. In five defects' cells with the usual potentials, a cutoff of 600 eV or four k-points moved an element's in r²SCAN by under 1% on average. No larger cell was tried, and no second code has repeated a film.", "lab_check": "Against seven measured couplings of Zn, Ga and O in crystalline oxides and hydroxides, r²SCAN's median miss was 20%, which misses our bar of 15%, LAK's 20% and HSE06's 18%. r²SCAN's were 20 to 26% too small at three Ga, 43% at the one Zn, and up to 17% too large at three O. With semicore potentials, which we tried afterwards, its median miss was 18%. We found none at In or H, or in a film.", "series": "Quadrupole couplings: added H atoms in amorphous In–Ga–Zn oxide (In:Ga:Zn = 2:3:1)", "cell": {"name": "cell 1, site 86", "atoms_with_no_defect": "In24 Ga36 Zn12 O102", "side_Å": 13.03, "film's_density_g/cm³": 5.81}, "charge": "+1", "hydrogen_is": "a hydroxyl", "atoms_within_4_Å_of_the_defect_or_described_below,_by_their_numbers_in_this_cell,_xyz_in_Å": "H 174: 0.00 0.00 0.00; O 148: -0.40 -0.62 0.63; O 86: 0.77 -0.74 -1.77; Ga 58: -1.24 0.38 1.98; O 81: 2.06 1.29 0.02; In 8: 0.61 -2.35 -0.32; Zn 67: 1.78 0.04 1.72; Ga 29: -0.80 -0.13 -2.48; O 133: 2.33 -1.46 0.57; O 119: 0.38 1.13 2.55; Ga 35: 2.42 0.21 -1.51; O 83: -1.51 1.55 -2.01; O 121: -2.08 -1.32 -1.77; O 138: -2.10 1.96 1.50; O 135: -3.07 -0.46 1.26; Zn 68: -1.82 2.89 -0.40; Ga 32: 1.71 2.99 -0.70; Ga 48: -3.33 -1.32 -0.36; O 160: 2.03 1.82 -2.42; O 143: -1.18 -3.59 -0.19; O 79: -1.46 -0.64 3.50; Ga 52: 0.58 2.91 2.58; O 73: 0.05 3.73 -1.38", "nuclei": [{"nucleus": "²H of atom 174", "is": "a hydroxyl's H", "neighbours_(and_how_many_O_each_metal_has)": "nearest O at 0.971 and 2.07 Å; its O has Ga at 1.88 Å (5 O), In at 2.21 Å (6 O)", "C_Q_MHz": {"r²SCAN": 0.277, "LAK": 0.276, "HSE06": 0.279}, "η": {"r²SCAN": 0.07, "LAK": 0.07, "HSE06": 0.07}}, {"nucleus": "¹⁷O of atom 148", "is": "a hydroxyl's O", "neighbours_(and_how_many_O_each_metal_has)": "Ga at 1.88 Å (5 O), In at 2.21 Å (6 O); H at 0.971 Å", "from_the_defect_Å": 0.97, "in_the_perfect_film": "Ga at 1.80 Å (5 O), In at 2.04 Å (6 O), Zn at 2.13 Å (6 O)", "moved_from_there_Å": 0.39, "in_the_perfect_film_in_r²SCAN": {"C_Q_MHz": -5.07, "η": 0.42}, "C_Q_MHz": {"r²SCAN": 6.93, "LAK": 6.9, "HSE06": 7.04}, "η": {"r²SCAN": 0.86, "LAK": 0.97, "HSE06": 0.82}}, {"nucleus": "⁷¹Ga of atom 58", "is": "the most changed metal within 4 Å", "neighbours": "O at 1.84, 1.86, 1.87, 1.88 and 2.14 Å; nearest metal Zn at 3.05 Å", "from_the_defect_Å": 2.36, "in_the_perfect_film": "O at 1.80, 1.87, 1.89, 1.91 and 2.16 Å; nearest metal Zn at 2.83 Å", "moved_from_there_Å": 0.11, "in_the_perfect_film_in_r²SCAN": {"C_Q_MHz": -12.2, "η": 0.33}, "C_Q_MHz": {"r²SCAN": -8.1, "LAK": -8.3, "HSE06": -8.5}, "η": {"r²SCAN": 0.58, "LAK": 0.57, "HSE06": 0.6}}], "other_atoms_within_4_Å": {"columns": "the atom (and its neighbours), its distance from the defect in Å, C_Q in MHz in the perfect film in r²SCAN, the same here in r²SCAN, LAK and HSE06, and η here in r²SCAN", "rows": ["O 86 (InGa2) 2.07 4.65 4.77 4.48 4.96 0.58", "O 81 (Ga2Zn2) 2.42 -3.05 -2.71 -2.59 -2.83 0.44", "In 8 (6 O) 2.45 -163 -176 -173 -186 0.27", "Zn 67 (5 O, was 6 O) 2.47 22.0 -18.7 -19.0 -19.3 0.85", "Ga 29 (4 O) 2.61 14.7 14.2 14.3 14.9 0.92", "O 133 (In3Zn) 2.80 -1.77 2.08 1.98 2.10 0.75", "O 119 (Ga2Zn) 2.81 -3.81 4.32 4.02 4.47 0.70", "Ga 35 (4 O) 2.87 -20.7 -21.2 -21.4 -21.9 0.05", "O 83 (GaZn3) 2.95 -2.12 -2.10 -1.96 -2.24 0.82", "O 121 (InGa2) 3.03 5.73 5.80 5.55 5.95 0.50", "O 138 (Ga3Zn) 3.24 2.38 2.39 2.36 2.41 0.76", "O 135 (InGa3) 3.35 3.34 3.48 3.36 3.55 0.61", "Zn 68 (5 O) 3.43 17.8 19.7 20.1 19.7 0.86", "Ga 32 (5 O) 3.52 -9.3 -8.4 -8.5 -8.6 0.94", "Ga 48 (4 O) 3.60 -10.9 -10.0 -9.9 -10.4 0.39", "O 160 (Ga3) 3.64 4.31 4.58 4.30 4.78 0.45", "O 143 (In2Ga) 3.78 -4.28 4.30 4.14 4.41 0.94", "O 79 (InGa2) 3.84 4.51 4.18 3.90 4.37 0.66", "Ga 52 (4 O) 3.94 -18.6 -14.3 -14.3 -15.1 0.27", "O 73 (Ga2Zn2) 3.97 3.67 3.69 3.57 3.80 0.68"]}, "run_times": ["r²SCAN ground state, with core levels and field gradients, in VASP, 2 runs (174 to 175 atoms): 530 to 926 s each on 16 vCPUs (AMD EPYC).", "LAK ground state, with core levels and field gradients, in VASP (175 atoms): 1,133 s on 16 vCPUs (AMD EPYC).", "HSE06 ground state, with core levels and field gradients, in VASP (175 atoms): 3,409 s on 16 vCPUs (Intel Xeon)."]}